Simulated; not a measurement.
{"formula": "Ba3Te2Se", "space_group": "Immm", "property": "orbital make-up of the electronic states", "method": {"name": "r²SCAN+rVV10, with Löwdin's projections of the states", "program": "our DFT code", "known_error": "In our tests on 61 crystals, our DFT code and VASP agreed within 0.05 eV on a centre and 1 point on a share nine times in ten, but another choice of orbitals often changes a share by 10 to 60% of itself, and typically moves a centre by 0.1 eV, or by 0.3 for an early metal's d and 0.7 for a metal's p."}, "notes": ["Our DFT code projects the states on free atoms' orbitals, made orthogonal by Löwdin's method, and our own script averages over energy, so counts and shares are approximate.", "A shell's centre is the mean energy of the middle 80% of its filled states, over all its element's atoms, and its marks are the means around their 10% and 90% points. Its count includes its share of the bonds, so a formally empty shell has one too.", "Energies are from the valence-band top, and states are counted down to −17 eV. A shell may have gaps between its marks, so its centre is a mean and needn't be a level. Weight in a distant band can pull a mark far out, and the centre too.", "The shares of the highest filled and the lowest empty state are means over any states that are degenerate with them. Those within 0.3 eV can differ, since a flatter band nearby can outweigh that state.", "The rest of the states lies in shells that aren't named, such as most elements' outer s, or in no orbital, as between the atoms. Most metals' empty p shells aren't projected on, so their neighbours' counts and shares take in part of that weight.", "The empty d shell of Ba is projected on for the shares, and not for the counts.", "The d shell of Ba is wide enough to take in part of the neighbours' states, so its weight in the filled states can be too high.", "These states are calculated without spin–orbit coupling, which would split Ba 5p, Se 4p and Te 5p.", "The remaining notes are on the crystal's structure and ground state.", "The gap in r²SCAN+rVV10 is typically 20 to 30% too narrow, by our tests.", "With spin–orbit coupling a gap in r²SCAN+rVV10 is usually too narrow, so it needn't be nearer the real one than the gap without."], "caution": "The crystal's structure or ground state is in some doubt; see the notes after the results.", "values": {"filled_shells": {"Ba 5p": {"electrons_per_atom": 6.0, "centre_eV": -12.45, "lower_mark_eV": -12.8, "upper_mark_eV": -11.9}, "Te 5s": {"electrons_per_atom": 1.9, "centre_eV": -9.25, "lower_mark_eV": -10.4, "upper_mark_eV": -9.1}, "Te 5p": {"electrons_per_atom": 5.4, "centre_eV": -0.94, "lower_mark_eV": -1.7, "upper_mark_eV": -0.4}, "Se 4p": {"electrons_per_atom": 5.5, "centre_eV": -1.16, "lower_mark_eV": -1.8, "upper_mark_eV": -0.7}}, "shares_within_0.3_eV_of_the_valence_band_top_percent": {"Te 5p": 79, "Se 4p": 11, "Ba 5d": 7, "the rest": 3}, "shares_within_0.3_eV_of_the_conduction_band_bottom_percent": {"Ba 5d": 95, "Te 5p": 2, "Se 4p": 1, "the rest": 3}, "shares_of_the_highest_filled_state_percent": {"Te 5p": 83, "Se 4p": 13, "Ba 5d": 1, "the rest": 3}, "shares_of_the_lowest_empty_state_percent": {"Ba 5d": 98, "the rest": 2}}, "structure": {"cell": {"a": 4.851, "b": 6.9, "c": 14.613}, "sites": [["Ba", "2a", 0, 0, 0], ["Ba", "4i", 0, 0, 0.3431], ["Te", "4j", 0.5, 0, 0.1692], ["Se", "2d", 0.5, 0, 0.5]], "relaxed_in": "r²SCAN+rVV10", "starting_structure": "a calculated one from the Alexandria database"}, "ground_state": {"method": "r²SCAN+rVV10", "program": "our DFT code", "energy_above_hull_meV_per_atom": 17, "magnetic_order": "none"}, "notes_on_the_results": {"notes": ["The highest energy at which Ba 5p holds most of the states is −12.26 eV, and the next band begins 1.20 eV above that.", "The remaining notes are on the crystal's structure and ground state.", "Another structure of this formula, one from OQMD in space group P-3m1, lies 5 meV per atom below the crystal."]}, "run_times": {"this_property": ["Our DFT code, r²SCAN+rVV10 single point with density of states, 2 runs (6 atoms, 6×6×6 k-mesh, 12×12×12 k-mesh for the density of states): 27 to 29 s each on 16 vCPUs (AMD EPYC).", "Of these, the runs added for the analysis of the shells (methods run: r²SCAN+rVV10) used 7.7 vCPU-minutes.", "Of these, the runs added for the analysis of the band edges (methods run: r²SCAN+rVV10) used 7.2 vCPU-minutes.", "A calculation may also rest on runs that weren't added for it."]}}